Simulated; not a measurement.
{"formula": "Ti3W(PO4)6", "space_group": "R3", "property": "lattice thermal conductivity", "of": {"temperature_K": 600}, "method": {"name": "the phonons' Boltzmann equation with three-phonon, four-phonon and isotope scattering, and wave-like tunnelling between branches, on forces from r²SCAN", "program": "The DFT code, phono3py 4.13 and FourPhonon 1.3, with our own scripts for the force constants", "known_error": "In our tests near 300 K, some in PBEsol, crystals that were too anharmonic for this method or had imaginary modes came out at 0.3 to 4 times the measured value."}, "notes": ["The crystal is taken as perfectly ordered, and any mixing of its elements on one kind of site, as in a solid solution, would usually lower the conductivity, and greatly if their masses differ widely.", "An element's sites are numbered in the order in which the structure lists them.", "Wavevectors q are in the reciprocal axes of the conventional cell.", "The values leave out spin–orbit coupling.", "The remaining notes are on the crystal's structure and ground state.", "The gap in r²SCAN is typically 20 to 30% too narrow, by our tests."], "caution": "Some of these results are doubtful; see the notes after them.", "values": {"conductivity_W_per_m_K": null}, "structure": {"cell": {"a": 8.517, "c": 21.923}, "sites": [["Ti", "3a", 0, 0, 0], ["Ti", "3a", 0, 0, 0.2187], ["Ti", "3a", 0, 0, 0.5019], ["W", "3a", 0, 0, 0.7184], ["P", "9b", 0.0005, 0.7229, 0.1106], ["P", "9b", 0.0009, 0.2849, 0.6078], ["O", "9b", 0.0159, 0.8235, 0.0522], ["O", "9b", 0.0147, 0.8263, 0.7671], ["O", "9b", 0.0477, 0.2029, 0.5546], ["O", "9b", 0.0569, 0.2095, 0.267], ["O", "9b", 0.1528, 0.4776, 0.6178], ["O", "9b", 0.1607, 0.478, 0.3336], ["O", "9b", 0.1711, 0.7119, 0.1207], ["O", "9b", 0.1809, 0.7215, 0.8319]], "relaxed_in": "r²SCAN", "starting_structure": "a calculated one from the Materials Project"}, "ground_state": {"method": "r²SCAN", "program": "dft", "energy_above_hull_meV_per_atom": 2, "magnetic_order": "none"}, "notes_on_the_results": {"notes": ["The conductivity isn't settled, since the calculation gives its phonons a mean width of 11.1% of their frequencies, which is too wide for the method, whose limit is 8%. That width may be the method's error, since the crystal has stiff bonds, with phonons up to 1279 cm⁻¹, and where such bonds swing, as in a molecular ion, this method can overstate four-phonon scattering. Without four-phonon scattering, whose calculated rates are unsure once they are so high, the mean width would be 5.0%. The fitted force constants give no imaginary phonon.", "The solution itself came to 1.33 W/(m K), as a mean over directions. That and the figures below may be far off, and count as no values. In our tests, crystals that were too anharmonic mostly came out at 0.4 to 0.9 times their measured conductivities, but CuI at 4 times. The force constants were fitted to the forces in 92 randomly displaced supercells, with Born charges found by perturbation theory with r²SCAN.", "By direction, the solution came to 1.35 W/(m K) in the plane of a and b, and 1.27 along c.", "The heat capacity is 2.63 MJ/(m³ K). In displacements as large as classical thermal motion's, the cubic forces are 19% of the harmonic ones. The strongest bonds set that figure, which says little of a loosely held atom. Over all the modes, most of which carry little heat, the phonons' widths are on average 11.1% of their frequencies, and would be 5.0% without four-phonon scattering. Four-phonon collisions make 38% of the scattering of those that carry the heat.", "Half of the heat is carried by phonons below 148 cm⁻¹, and nine tenths below 436, in a spectrum that reaches 1279 and whose widest gap runs from 662 to 866. Half is carried by free paths of over 0.44 nm, in modes that hold 6.6% of the heat capacity. Half is carried by phonons that are faster than 1.6 km/s, and half by those that live longer than 0.32 ps. These medians follow whichever modes still carry the heat, so more scattering can raise them.", "By frequency, in steps of 100 cm⁻¹ from zero, the shares of the heat are 38, 24, 15, 9, 7 and 4%, with 3% above 600. By branch, counted from the lowest at each wavevector, the first 6 carry 11, 10, 5, 4, 4 and 3%, and the other 96 together 64%.", "These are the 8 modes with the largest shares of the heat on this mesh of 225 wavevectors, each with its number of equivalent wavevectors, its frequency, speed and lifetime, and their joint share: branch 1 at q = (0, 1/5, 1/3), ×6, 32 cm⁻¹, 3.5 km/s, 2.5 ps, 5.6%; branch 2 at q = (1/5, 0, 0), ×6, 39 cm⁻¹, 4.1 km/s, 0.98 ps, 3.8%; branch 1 at q = (1/5, 0, 0), ×6, 34 cm⁻¹, 3.3 km/s, 0.98 ps, 2.4%; branch 3 at q = (0, 0, 1/3), ×2, 25 cm⁻¹, 4.6 km/s, 2.5 ps, 2.0%; branch 2 at q = (0, 1/5, 1/3), ×6, 40 cm⁻¹, 3.5 km/s, 0.64 ps, 1.5%; branch 2 at q = (0, 0, 1/3), ×2, 20 cm⁻¹, 4.0 km/s, 2.3 ps, 1.4%; branch 2 at q = (1/5, 0, 1/3), ×6, 43 cm⁻¹, 3.3 km/s, 0.43 ps, 0.9%; branch 5 at q = (0, 1/5, 1/3), ×6, 66 cm⁻¹, 3.3 km/s, 0.41 ps, 0.8%. The modes nearest Γ also stand for the longer waves that the mesh misses, so their shares, and those of the lowest frequencies, depend on the mesh. The four-phonon rates are sampled at random, so the lifetime and share of a mode that is scattered mostly that way can be far off.", "It would be 22% higher without four-phonon scattering, the same with one isotope of each element, and the same by relaxation times, which treat every collision as resisting the flow. Tunnelling between modes gives 83% of it, or 1.1 W/(m K), which is left out of the shares of the heat above. In grains of 100 nm, whose walls scatter every phonon, it is 1.32 W/(m K), or 99% as much. That includes 1.1 W/(m K) of tunnelling, which was calculated again with the walls' scattering added to the modes' widths. Of the heat in those grains, tunnelling aside, half is carried below 152 cm⁻¹ and nine tenths below 437, and the lowest three branches carry 25%. With tunnelling, the conductivity within such a grain is 1.35 W/(m K) along a, 1.35 along b and 1.27 along c. Tunnelling isn't calculated again for the mean values without four-phonon scattering and with one isotope of each element, but is held at 1.1 W/(m K).", "By the fitted force constants, the lowest optical mode at Γ is 50 cm⁻¹, with 91% of its kinetic energy on O (20% on O3 and 18% on O8); and the lowest mode of the waves that double the cell, at q = (1/2, 0, 1/2), is 34 cm⁻¹, with 80% of its kinetic energy on O (18% on O3 and 15% on O8) and 13% on P. Under 40 cm⁻¹ the fit can be off by tens of cm⁻¹, and can hide a weak instability. A mode can be low because its atoms are heavy, so these shares needn't show which atom is held most loosely.", "At 600 K its phonons are strongly damped. Heat then also shifts their frequencies, which is left out, and can change the value by a third or more. The widths and the four-phonon share may be too high, and the conductivity too low, since the crystal has stiff bonds, with phonons up to 1279 cm⁻¹, and where such bonds swing, as in a molecular ion, this method can overstate four-phonon scattering.", "A separate calculation of its harmonic spectrum, by frozen waves, found no imaginary mode at its own wavevectors."]}, "run_times": {"this_property": ["Drawing of randomly displaced supercells: 4 s on 4 vCPUs (AMD EPYC).", "r²SCAN single point, 96 runs: from 5 s (102 atoms, 2 k-points) to 74 s (136 atoms, 2×2×2 k-mesh) on 16 vCPUs, summing to 29 min.", "r²SCAN DFPT permittivity and Born charges with their ground state (34 atoms, 50 k-points, further k-points of its own for the field's response): 33 s on 16 vCPUs (Intel Xeon).", "phono3py and FourPhonon, phonon Boltzmann transport with three-phonon scattering and randomly sampled four-phonon processes, after a fit of force constants to given forces (34 atoms, 225 three-phonon q-points): 15 min on 16 vCPUs (AMD EPYC).", "Together these used 12 vCPU-hours."]}}